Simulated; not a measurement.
{"formula": "C18H20", "space_group": "P2_1/c", "property": "relaxed structure and formation energy", "method": {"name": "r²SCAN+rVV10", "program": "dft", "known_error": "On molecular and organic crystals with hydrogen in our tests, none with a Hubbard U, it put 14 formation energies 0.1 eV per atom below their measured enthalpies, and made volumes 5% too small, on average. Its competing phases and elements may have used any of our builds. Put on one zero, their energies agreed within 0.13 meV per atom in nine of ten, but about one magnetic run in fifty ended in another state."}, "notes": ["The hull is built from a list of measured and predicted phases of these elements, in the same method. Most of those were relaxed by a learned potential and then loosely by DFT, which in a few left the potential's cell as it was.", "The formation energy leaves out zero-point energy, which matters with so much hydrogen.", "The cohesive energy is relative to free atoms, and not to free molecules.", "An organic compound can lie far above the hull and still keep, since its bonds change only over high barriers.", "The groups are judged by their atoms' distances, and leave out bonds to metals.", "A label such as C1 counts that element's sites, in the structure's order.", "The formation energy is relative to graphite and H₂ molecules.", "Our list of phases has no other structure of this formula, so none was compared.", "In a crystal of molecules, the gap in r²SCAN+rVV10 was typically 35 to 45% narrower than by G₀W₀ in our tests."], "structure": {"cell": {"a": 5.35, "b": 17.623, "c": 7.34, "beta": 115.55}, "sites": [["C", "4e", 0.0457, 0.021, 0.3226], ["C", "4e", 0.0337, 0.5627, 0.8761], ["C", "4e", 0.0342, 0.7093, 0.4953], ["C", "4e", 0.062, 0.1127, 0.808], ["C", "4e", 0.1214, 0.6624, 0.6639], ["C", "4e", 0.147, 0.0712, 0.5098], ["C", "4e", 0.2396, 0.2074, 0.1495], ["C", "4e", 0.3361, 0.1109, 0.9553], ["C", "4e", 0.4246, 0.1579, 0.1238], ["H", "4e", 0.1525, 0.1307, 0.4686], ["H", "4e", 0.1793, 0.0277, 0.245], ["H", "4e", 0.1621, 0.5389, 0.2849], ["H", "4e", 0.18, 0.7475, 0.4765], ["H", "4e", 0.2455, 0.5801, 0.9787], ["H", "4e", 0.3069, 0.2444, 0.2803], ["H", "4e", 0.3355, 0.6649, 0.7766], ["H", "4e", 0.3607, 0.0552, 0.6108], ["H", "4e", 0.3601, 0.6566, 0.2662], ["H", "4e", 0.4838, 0.0732, 0.9366]], "relaxed_in": "r²SCAN+rVV10", "before_relaxation": {"source": "a measured one from the Crystallography Open Database", "space_group": "P2_1/c", "cell": {"a": 5.618, "b": 18.263, "c": 7.353, "beta": 115.57}, "sites": [["C", "4e", 0.0292, 0.0199, 0.3178], ["C", "4e", 0.0321, 0.5604, 0.8766], ["C", "4e", 0.0365, 0.7045, 0.5056], ["C", "4e", 0.0581, 0.1109, 0.804], ["C", "4e", 0.1172, 0.6581, 0.6692], ["C", "4e", 0.1263, 0.07, 0.5014], ["C", "4e", 0.2218, 0.2047, 0.1363], ["C", "4e", 0.3192, 0.1116, 0.9488], ["C", "4e", 0.4001, 0.1584, 0.1132], ["H", "4e", 0.1133, 0.1206, 0.4573], ["H", "4e", 0.1407, 0.0261, 0.2484], ["H", "4e", 0.1491, 0.5337, 0.2746], ["H", "4e", 0.1576, 0.7359, 0.4912], ["H", "4e", 0.2156, 0.5731, 0.9651], ["H", "4e", 0.2757, 0.2358, 0.247], ["H", "4e", 0.2929, 0.6585, 0.7635], ["H", "4e", 0.3105, 0.0596, 0.5866], ["H", "4e", 0.4244, 0.6585, 0.2918], ["H", "4e", 0.4409, 0.0802, 0.9352]]}}, "values": {"formation_energy_eV_per_atom": -0.067, "energy_above_hull_meV_per_atom": 102, "cohesive_energy_eV_per_atom": 4.95, "band_gap_eV": 4.5, "gap_is_direct": false, "least_direct_gap_eV": 4.51, "density_g_per_cm3": 1.26, "volume_Å3_per_atom": 8.22, "magnetic_order": "none", "covalent_groups_of_non_metals_per_formula_unit": {"C18H20": 1}, "dimensions_of_bonding": 0, "is_polar": false, "nearest_neighbours_Å": {"C–H": 1.08, "C–C": 1.39}, "neighbours": {"C1 and C6": "2 H at 1.10 Å (106 to 107° apart) and 2 C at 1.52 to 1.54 Å (C–C–C 111 to 112°)", "C2": "1 H at 1.10 Å and 3 C (1 at 1.51, 1 at 1.53 and 1 at 1.54 Å)", "C3, C5, C7, C8 and C9": "1 H at 1.08 to 1.09 Å and 2 C at 1.39 to 1.40 Å (C–C–C 119 to 121°)", "C4": "3 C (2 at 1.40 and 1 at 1.51 Å)", "H1, H2, H3, H4, H5, H6, H7, H8, H9 and H10": "1 C at 1.08 to 1.10 Å"}, "lowest_mixture_of_other_formulas": [{"formula": "CH4", "space_group": "I-43m", "share_of_atoms": 0.658, "formation_energy_eV_per_atom": -0.258, "structure_is_from": "the Materials Project"}, {"formula": "C", "share_of_atoms": 0.342}], "energy_above_that_mixture_meV_per_atom": 102}, "measured": ["Measured at 298 K: a = 5.618 Å, b = 18.263 Å, c = 7.353 Å and β = 115.57° (Tukada and Mochizuki, Organic Letters, 2001; COD 1507528). The relaxed volume is 8.2% smaller. In the measured cell, the relaxed fractional coordinates put every atom but H within 0.13 Å of its measured place, and every H within 0.33 Å. A measured place of H is often rough, above all where it was found with X-rays, which hardly see H and put it too near the atom that it is bonded to.", "Measured: volume 9.43 Å³/atom (180 K, diffraction).", "Measured: volume 8.95 Å³/atom (298 K, diffraction).", "Measured: volume 8.62 Å³/atom (296 K, diffraction)."], "notes_on_the_results": {"notes": ["DFT reaches this structure both by itself and after a learned potential has taken the relaxation's first steps. No distortion of lower symmetry was looked for, except any that an order of spins or orbitals brings, so the crystal may be unstable against one.", "Its volume ends 8% smaller than in the measured structure from which it began. The calculation leaves out thermal and zero-point expansion.", "The strongest bonds, judged by their lengths, form separate C₁₈H₂₀ groups, and the shortest contact between those is H–H at 2.19 Å. Between atoms other than H it is C–C at 3.49 Å.", "No moments survive from a start with parallel spins.", "The band gap is indirect, from a point near k = (0, 0, 0.4) to the zone-boundary point k = (0, 0.5, 0.5). At their nearest, the two edges' k-points lie 0.20 Å⁻¹ apart. The least direct gap lies at a point near k = (0.02, 0.07, 0.43). Here k is in the reciprocal axes of the conventional cell."]}, "run_times": {"relaxation_and_ground_state": ["The learned potential PET-MAD, first guess at the structure, which DFT may not use (76 atoms): 38 s on 4 vCPUs (AMD EPYC).", "r²SCAN+rVV10 single point, 2 runs (76 atoms, 16 k-points, spin-polarised): 14 to 16 s each on 16 vCPUs (AMD EPYC).", "r²SCAN+rVV10 relaxation, 5 runs (76 atoms): from 10 s (18 k-points, 2 steps) to 31 s (16 k-points, 11 steps) on 16 vCPUs, summing to 94 s.", "r²SCAN+rVV10 single point with band energies, 3 runs (76 atoms, 18 k-points): from 15 s to 20 s (both of those: bands at 47 k-points) on 16 vCPUs (AMD EPYC), summing to 52 s.", "Together these used 49 vCPU-minutes."]}}